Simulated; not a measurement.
{"formula": "CH4LiO3P", "space_group": "P2_1/c", "property": "Seebeck coefficient against doping and temperature", "of": {"carriers": "holes"}, "method": {"name": "Boltzmann equation at a constant relaxation time, on HSE06's bands with spin–orbit coupling, as our own script fitted them to its levels and r²SCAN's", "program": "The DFT code and BoltzTraP2 26.3.1", "known_error": "In our only tests with gaps over 1 eV in r²SCAN, on three oxides and TiCoSb, whose gaps reach 2.2 eV, it fell short of all 14 measured coefficients, typically by a third."}, "notes": ["BoltzTraP2 interpolated the bands from 135 k-points that symmetry leaves distinct, and misses further points near the edges by about 3 meV.", "Each mass is that of one parabolic band with as many holes and the same conductivity or Seebeck coefficient.", "While one sign of carrier conducts, the coefficient depends on how the relaxation time changes with energy, and not on its length. The second set of values has scattering in proportion to the density of states, which in doped crystals missed measurements by more, nearly always falling short, and sometimes had the wrong sign.", "Doping only moves the Fermi level in the static crystal's bands, which is crude at 10²¹ per cm³. Phonon drag and polarons are left out, and whether the crystal can be so doped or so heated isn't calculated.", "The remaining notes are on the crystal's structure and ground state.", "The gap in r²SCAN+rVV10 is typically 20 to 30% too narrow, by our tests."], "caution": "Some of these results are doubtful; see the notes after them.", "structure": {"cell": {"a": 9.185, "b": 4.577, "c": 9.256, "beta": 96.82}, "sites": [["Li", "4e", 0.0062, 0.0949, 0.1405], ["H", "4e", 0.2244, 0.6734, 0.538], ["H", "4e", 0.3368, 0.1298, 0.7691], ["H", "4e", 0.4085, 0.0107, 0.2973], ["H", "4e", 0.4489, 0.221, 0.9339], ["C", "4e", 0.3648, 0.1995, 0.35], ["P", "4e", 0.2044, 0.0953, 0.429], ["O", "4e", 0.0962, 0.5586, 0.8189], ["O", "4e", 0.1415, 0.1329, 0.9945], ["O", "4e", 0.2595, 0.6219, 0.057]], "relaxed_in": "r²SCAN+rVV10", "starting_structure": "a measured one from the Crystallography Open Database"}, "values": {"net_doping_per_cm3": [1e+18, 1e+19, 1e+20, 1e+21], "seebeck_coefficient_microvolt_per_K": {"300 K": [726, 527, 328, 127], "600 K": [779, 580, 382, 184], "900 K": [812, 613, 415, 217]}, "seebeck_coefficient_with_scattering_by_density_of_states_microvolt_per_K": {"300 K": [710, 512, 314, 116], "600 K": [758, 560, 361, 161], "900 K": [790, 592, 393, 194]}, "seebeck_coefficient_by_axis_microvolt_per_K": {"best conducting": {"300 K": [735, 537, 338, 138], "600 K": [785, 587, 388, 189], "900 K": [812, 614, 415, 216]}, "second": {"300 K": [701, 503, 303, 94], "600 K": [754, 555, 357, 160], "900 K": [800, 602, 404, 209]}, "third": {"300 K": [691, 493, 296, 106], "600 K": [799, 601, 404, 224], "900 K": [880, 682, 485, 296]}}, "conductivity_over_relaxation_time_1e18_per_ohm_m_s": {"300 K": [0.0058, 0.058, 0.58, 5.3], "600 K": [0.0043, 0.043, 0.42, 3.8], "900 K": [0.0031, 0.031, 0.31, 2.9]}, "conductivity_over_relaxation_time_by_axis_1e18_per_ohm_m_s": {"best conducting": {"300 K": [0.013, 0.13, 1.3, 12], "600 K": [0.0099, 0.099, 0.98, 9.1], "900 K": [0.0074, 0.074, 0.73, 6.8]}, "second": {"300 K": [0.0045, 0.045, 0.44, 3.5], "600 K": [0.0026, 0.026, 0.26, 2.2], "900 K": [0.0018, 0.018, 0.17, 1.6]}, "third": {"300 K": [0.00039, 0.0038, 0.037, 0.28], "600 K": [0.00025, 0.0025, 0.025, 0.22], "900 K": [0.00023, 0.0023, 0.023, 0.22]}}, "fermi_level_below_the_valence_band_top_eV": {"300 K": [-0.17, -0.11, -0.05, 0.03], "600 K": [-0.38, -0.26, -0.14, -0.01], "900 K": [-0.61, -0.43, -0.25, -0.06]}, "conductivity_mass_in_electron_masses": {"300 K": [4.8, 4.8, 4.9, 5.4], "600 K": [6.6, 6.6, 6.7, 7.3], "900 K": [9.0, 9.0, 9.1, 9.8]}, "seebeck_mass_in_electron_masses": {"300 K": [6.0, 6.0, 5.9, 4.9], "600 K": [4.6, 4.6, 4.5, 4.2], "900 K": [3.9, 3.9, 3.9, 3.7]}, "highest_power_factor_over_relaxation_time_1e10_W_per_m_K2_s": {"300 K": 9.9, "600 K": 13, "900 K": 13}, "doping_at_that_power_factor_per_cm3": {"300 K": 5e+20, "600 K": 1e+21, "900 K": 1e+21}, "seebeck_coefficient_at_that_power_factor_microvolt_per_K": {"300 K": 188, "600 K": 187, "900 K": 217}, "gap_of_these_bands_eV": 7.59}, "ground_state": {"method": "r²SCAN+rVV10", "program": "dft", "energy_above_hull_meV_per_atom": 27, "magnetic_order": "none"}, "notes_on_the_results": {"notes": ["The bands are r²SCAN's, corrected by a fit to HSE06's own levels at 48 k-points. Near the edges the fit misses a point that is left out of it by about 8 meV, on average.", "The bands have a gap of 7.59 eV, against a gap of 6.47 eV in r²SCAN with spin–orbit coupling.", "Within 0.3 eV of their top, the valence bands have maxima at the zone-boundary point k = (0, 0.5, 0) (one valley, shared by 2 bands), at the zone-boundary point k = (0.5, 0.5, −0.5) (one valley, 0.13 eV lower), at the zone-boundary point k = (0, 0.5, 0.5) (one valley, 0.13 eV lower) and at Γ (one valley, 0.23 eV lower). Here k is in the reciprocal axes of the conventional cell. Near the valence band's top the fit misses one of HSE06's own levels by 41 meV, so a valley there may be only the fit's, and the holes' masses and coefficients may be well off. Valleys with a barrier of under 15 meV between them count as one.", "The values without an axis are for grains of all orientations side by side. In so low a symmetry the axes are the conductivity's principal ones, which are found anew at each doping and temperature. It can conduct under 5% as well along the third as it does at best, so the coefficient there is of little use.", "The highest power factor is sought among the dopings of 10¹⁷ to 10²¹ per cm³ that give the coefficient the carriers' own sign, and leave the Fermi level within 0.5 eV of the gap. At 900 K it is still rising at one of those limits."]}, "run_times": {"this_property": ["r²SCAN single point (40 atoms, 24 k-points): 15 s on 4 vCPUs (AMD EPYC).", "r²SCAN single point (40 atoms, 96 k-points): 13 s on 16 vCPUs (AMD EPYC).", "r²SCAN single point with band energies, 3 runs (40 atoms, 24 k-points): from 9 s (bands at 27 k-points) to 17 s (bands at 84 k-points) on 16 vCPUs (AMD EPYC), summing to 38 s.", "r²SCAN+SOC single point with band energies, 6 runs (40 atoms, 24 k-points): from 13 s (bands at 6 k-points) to 90 s (bands at 61 k-points) on 16 vCPUs (Intel Xeon), summing to 4.1 min.", "Gaussian-process model of a hybrid's correction to the bands, 4 runs: 1 to 2 s each on 4 vCPUs (AMD EPYC), summing to 6 s.", "HSE06+SOC single point with band energies, 3 runs (40 atoms, 12 k-points, light settings): from 2.1 min (bands at 12 k-points) to 3.1 min (bands at 18 k-points) on 32 vCPUs (Intel Xeon), summing to 7.5 min.", "BoltzTraP2, band interpolation and Boltzmann transport (40 atoms, 18 bands, 135 irreducible k-points): 5 s on 4 vCPUs (AMD EPYC).", "BoltzTraP2, band interpolation and search for valleys (40 atoms, 18 bands, 135 irreducible k-points): 3 s on 4 vCPUs (AMD EPYC).", "Together these used 5.3 vCPU-hours."]}}